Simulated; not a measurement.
{"title": "Co-reactant's ligand exchange, on β-Si₃N₄(0001) with 6.0 NH₂ and 6.0 NH per nm²: first Ta(NMe₂)₅ binds at N–H and loses NMe₂ as HNMe₂; then NH₃ replaces the grafted group's NMe₂ with NH₂, releasing HNMe₂ (twice); and in this step NH₃ replaces the grafted group's NMe₂ with NH₂, releasing HNMe₂", "sort": "co-reactant's ligand exchange", "process": "Steps of this sort occur in a co-reactant's half-cycle of atomic layer deposition. These molecules and this surface are one of many combinations that were calculated for comparison, and need not be a working process.", "equation": "N–Ta(NH₂)₂(NMe₂)₂* + NH₃ → N–Ta(NH₂)₃(NMe₂)* + HNMe₂", "notation": "A star marks what is bound to the surface. The atoms before a grafted atom count the surface's hydrogens that its ligands have taken, and it may be bonded to more. NMe₂ is dimethylamido.", "surface": "β-Si₃N₄(0001) with 6.0 NH₂ and 6.0 NH per nm², carrying the product of N–H* + Ta(NMe₂)₅ → N–Ta(NMe₂)₄* + HNMe₂, and then of N–Ta(NMe₂)₄* + NH₃ → N–Ta(NH₂)(NMe₂)₃* + HNMe₂, and then of N–Ta(NH₂)(NMe₂)₃* + NH₃ → N–Ta(NH₂)₂(NMe₂)₂* + HNMe₂. Its Ta atom is bonded to one NH of the face's own", "molecules": ["Ta(NMe₂)₅, pentakis(dimethylamido)tantalum (PDMAT)", "NH₃, ammonia", "HNMe₂, dimethylamine"], "series": [{"series": "on β-Si₃N₄(0001) with 6.0 NH₂ and 6.0 NH per nm²: NH₃ replaces one NMe₂ of grafted Ta(NMe₂)₅ after another", "what_changes": "the number of ligands already replaced", "here": 2}], "method": {"slab": "The slab was cut from the bulk crystal, with five atomic planes. Its lowest layers are held at the bulk's places, and their cut bonds are capped with H. Its top was annealed with the learned potential PET-MAD-S 1.6, and r²SCAN+rVV10 then chose among several forms. The cell has r²SCAN+rVV10's own lattice constants. The crystal's own narrow channels run straight through the slab, to its held back. For this record DFT relaxed all but the 60 held atoms of the slab's 183 (TaSi₄₅C₄H₆₀N₇₃), in a periodic cell of 13.16 by 13.16 Å at 120° (1.50 nm²) that is 27.5 Å high. Any DFT that went into making the slab beforehand, as for its lattice constants, was done in our DFT code, another plane-wave PAW code.", "dft": "Plane-wave PAW DFT in VASP 6.6.1, with a cutoff of 500 eV, the Γ point alone, Gaussian smearing of 0.01 eV and a dipole correction. Each gas is one molecule in a box, at the same cutoff. The PAW datasets are VASP's C_GW_new, H_GW, N_GW_new, Si and Ta_sv_GW, whose projectors are applied in real space on slabs. Structures were converged on r²SCAN+rVV10's own forces, to 0.03 eV/Å unless a doubt says otherwise, by our optimiser, in which a learned potential only chooses the next point. Each energy is then a single point from a fresh start, with its total moment held at a whole number. Where a closed shell on a slab had orbitals that polarise easily, or a narrow gap, a start with opposed moments was tried too, and a triplet if that won, if the gap was narrow or, in r²SCAN+rVV10, if one atom had filled and empty levels close together. A molecule with a small gap was tried at other total moments. Other methods began from r²SCAN+rVV10's moments, and on a slab kept an open shell's total. The lowest state is given, and that search can miss a lower one. The values in HSE06-D3(BJ), rev-vdW-DF2 and RPBE are such single points on r²SCAN+rVV10's structures, and not those methods' own minima or saddles. RPBE has no dispersion term, so can put a state that dispersion binds, as it does a large adsorbed molecule, far too high. Short launches in RPBE start each run, seed its spins, and print the charges of r²SCAN+rVV10's orbitals, which they then hold still. Their energies and forces, of which VASP can warn, aren't used.", "search": "Paths were searched with the potential PET-MAD (PET-MAD-S 1.6, learned from r²SCAN without spin), with D3(BJ) added. From 7 choices of reacting atoms it relaxed 232 poses with the bonds half made, tried to climb from 33 of them to saddles, and drove the bonds from 20 other starts, and found 31 paths, repeats included. The choices were of these sorts: at the grafted Ta, with the molecule's hydrogen going straight to the NMe₂; at the grafted Ta, with the molecule's proton passed on by an NH₂ bonded to one Si; at the grafted Ta, with the molecule's proton passed on by an NH bonded to one Si and one Ta. A second learned potential made 158 further searches for saddles and relaxed 200 poses of the adsorbed gas. The path that is given began as the second potential's proposal. 5 of the lowest paths were then tried in DFT. The record gives one that runs downhill from the gas if there is one, and otherwise the lowest, preferring those without side reactions. Each saddle has a negative curvature in DFT, and was followed down on both sides. A lower path, or another reaction altogether, may exist. Any barrier between the gas and the path's start wasn't searched for in DFT.", "clusters": "A value “on a cluster” is the slab's in HSE06-D3(BJ), plus the named method's less HSE06-D3(BJ)'s on C2H17N6Ta, which is cut from each structure around the reacting atoms, with H on its 3 cut bonds. A gas is its own cluster. Those runs are PySCF's, all-electron and scalar-relativistic (X2C), with density fitting and no counterpoise correction. The functionals are in x2c-TZVPPall with added diffuse functions, and the VV10 and rVV10 terms are evaluated on densities that were converged without them. Whatever the cluster leaves out, such as most of a molecule's binding by dispersion, stays the hybrid's. As a test of the cut, the change from r²SCAN+rVV10 to HSE06-D3(BJ) in the barrier differs by 0.01 eV between cluster and slab, or 2% of that value. In six other cases, ωB97M-V's values on a cluster lay a mean 0.07 eV (6%) from its values on the whole slab in our DFT code, mostly binding more, and 0.19 eV (25%) for one adsorption.", "zero_point_terms": "They are harmonic, from the vibrations of 12 atoms at and around the reacting bonds, with all the others held. Each is for r²SCAN+rVV10's own states, and needn't suit a method whose value is between others. None is given for a value whose free molecule isn't wholly among those atoms. DFT's are from central differences of 0.03 Å, which soften the turning of an X–H, so that a free H₂'s or HF's reads up to about 200i cm⁻¹. "}, "known_errors": ["This sort of step missed our check against measurements. Against 4 measured apparent activation energies, of silanes with silica's OH and of water with Al–CH₃, with zero-point terms added, r²SCAN+rVV10 was off by 0.27 eV on average (31% of their mean size), and too low in 2. On the same structures the error was 0.26 eV (30%) in HSE06-D3(BJ), 0.28 eV (33%) in rev-vdW-DF2, 0.48 eV (56%) in RPBE. Of 5 differences over 0.3 eV between those cases, r²SCAN+rVV10 had the right sign in 3, and was off by 0.45 eV (55%) on average. One reference was measured in supercritical CO₂, and one is our slope through two measured rates. No barrier of a metal precursor, or on a nitride, was checked. As a rough test of energies, one molecule's ligand exchanges in r²SCAN+rVV10 released this share of a whole cycle's measured heat, which includes the film's condensation: 72% for Al₂O₃. These checks, and any counts of repeated searches, are from calculations in our DFT code, another code. On our DFT code's structures for 81 cases, VASP's barriers and energies differed from that code's by a mean 0.016 eV in r²SCAN+rVV10 (1.4% of their mean size), by 0.009 eV or less in HSE06-D3(BJ) and RPBE (under 1%), and by 0.031 eV in rev-vdW-DF2 (3%). In the 38 quickest of 64 cases that were repeated whole, r²SCAN+rVV10's values differed by a median 0.013 eV (1%). But three of those searches ended with another path or site, and had values up to fourfold, or 1.5 eV, apart.", "In 97 random steps of this kind, searched with one potential, a second search with twice the tries found a path more than 0.1 eV lower, or one with no barrier, in 16, where barriers averaged 0.9 eV. Three slower ones hadn't ended, and neither search can find a mechanism that wasn't among its routes.", "In our DFT code, a finer k-mesh moved barriers and reaction energies by under 0.01 eV on average (under 1%), and by 0.17 eV at most.", "Energies are electronic ones, extrapolated to no smearing, with no zero-point, thermal or entropy terms and no spin–orbit coupling. They hold for this slab and coverage, and the slab's size wasn't varied for this case."], "doubts": ["Some of these results are doubtful; see the notes after them."], "reacting_bonds": {"site_and_mechanism": "at the grafted Ta, with the molecule's hydrogen going straight to the NMe₂", "bonds_to_form": ["H185–N160", "Ta158–N184"], "bonds_to_break": ["N184–H185"], "bonds_free_to_break_or_stay": ["Ta158–N160"]}, "outcome": "One saddle was found on the path.", "values": [{"quantity": "barrier", "definition": "The energy of the saddle less that of the adsorbed complex. The path itself starts 0.14 eV above the latter, and no barrier between those two was calculated.", "eV": {"r²SCAN+rVV10": 0.84, "HSE06-D3(BJ)": 0.92, "rev-vdW-DF2": 0.86, "RPBE": 1.21, "ωB97M-V on a cluster": 0.93}, "agreement": "The slab's 3 methods with dispersion span 0.08 eV, or 10% of r²SCAN+rVV10's value.", "zero_point_term_to_add_eV": {"r²SCAN+rVV10": -0.1}}, {"quantity": "saddle's energy from the gas", "definition": "The energy of the saddle less that of the reactants apart. It's negative where the saddle lies below the gas's level.", "eV": {"r²SCAN+rVV10": 0.39, "HSE06-D3(BJ)": 0.48, "rev-vdW-DF2": 0.44, "RPBE": 1.14, "ωB97M-V on a cluster": 0.51}, "agreement": "The slab's 3 methods with dispersion agree on the sign, and span 0.09 eV, or 23% of r²SCAN+rVV10's value. RPBE, without dispersion, has the same sign as r²SCAN+rVV10.", "zero_point_term_to_add_eV": {"r²SCAN+rVV10": -0.03}}, {"quantity": "reverse barrier", "definition": "The energy of the saddle less that of the path's end.", "eV": {"r²SCAN+rVV10": 0.28, "HSE06-D3(BJ)": 0.29, "rev-vdW-DF2": 0.24, "RPBE": 0.21, "ωB97M-V on a cluster": 0.4}, "agreement": "The slab's 3 methods with dispersion span 0.05 eV, or 18% of r²SCAN+rVV10's value.", "zero_point_term_to_add_eV": {"r²SCAN+rVV10": -0.12}}, {"quantity": "adsorption energy", "definition": "The energy of the adsorbed complex less that of the reactants apart. It's negative where the gas binds, before it reacts. Only places near the reacting sites were searched.", "eV": {"r²SCAN+rVV10": -0.45, "HSE06-D3(BJ)": -0.44, "rev-vdW-DF2": -0.41, "RPBE": -0.06, "ωB97M-V on a cluster": -0.42}, "agreement": "The slab's 3 methods with dispersion agree on the sign, and span 0.04 eV, or 9% of r²SCAN+rVV10's value. RPBE, without dispersion, has the same sign as r²SCAN+rVV10.", "zero_point_term_to_add_eV": {"r²SCAN+rVV10": 0.07}}, {"quantity": "reaction energy", "definition": "The energy of the products apart less that of the reactants apart. It's negative where the step releases energy. The surface after was relaxed from this path's end, and may not be in its lowest form.", "eV": {"r²SCAN+rVV10": 0.05, "HSE06-D3(BJ)": 0.03, "rev-vdW-DF2": 0.04, "RPBE": -0.31, "ωB97M-V on a cluster": 0.01}, "agreement": "The slab's 3 methods with dispersion agree on the sign, and span 0.02 eV. RPBE, without dispersion, has the opposite sign to r²SCAN+rVV10."}, {"quantity": "reaction energy before anything leaves", "definition": "The energy of the path's end less that of the reactants apart.", "eV": {"r²SCAN+rVV10": 0.11, "HSE06-D3(BJ)": 0.19, "rev-vdW-DF2": 0.2, "RPBE": 0.94, "ωB97M-V on a cluster": 0.11}, "agreement": "The slab's 3 methods with dispersion agree on the sign, and span 0.09 eV, or 82% of r²SCAN+rVV10's value. RPBE, without dispersion, has the same sign as r²SCAN+rVV10.", "zero_point_term_to_add_eV": {"r²SCAN+rVV10": 0.09}}, {"quantity": "desorption energy of what leaves", "definition": "The energy of the products apart less that of the path's end. It includes the surface's relaxation afterwards, and no barrier to it was searched for.", "eV": {"r²SCAN+rVV10": -0.06, "HSE06-D3(BJ)": -0.16, "rev-vdW-DF2": -0.16, "RPBE": -1.24, "ωB97M-V on a cluster": -0.09}, "agreement": "The slab's 3 methods with dispersion agree on the sign, and span 0.10 eV. RPBE, without dispersion, has the same sign as r²SCAN+rVV10."}], "rate_constants": {"about": "log₁₀ of rates in s⁻¹ over one saddle at one site, by harmonic transition-state theory. Each takes its method's energies, and r²SCAN+rVV10's quantum vibrations of the atoms that the zero-point terms cover, with those under 50 cm⁻¹ raised to that. The spread is that of the methods with dispersion. It isn't the whole error, since tunnelling, other paths, anharmonic motion and the other atoms' entropy are left out. None is given where a barrier is too low for the theory, or from a molecule that the method binds by under 3kT. They haven't been checked against measurements, and aren't rates of growth or etching.", "tables": [{"of": "From the gas over the saddle. It's for a free site and an ideal gas at 1 Torr, and holds while adsorbed molecules mostly desorb again. None is given where they would mostly fill the site.", "rates": [{"celsius": 100, "log10_per_second": {"r²SCAN+rVV10": -2.8, "HSE06-D3(BJ)": -4.1, "rev-vdW-DF2": -3.5, "RPBE": -13.0, "ωB97M-V on a cluster": -4.4}, "spread_in_decades": 1.6}, {"celsius": 200, "log10_per_second": {"r²SCAN+rVV10": -1.8, "HSE06-D3(BJ)": -2.8, "rev-vdW-DF2": -2.4, "RPBE": -9.9, "ωB97M-V on a cluster": -3.0}, "spread_in_decades": 1.2}, {"celsius": 300, "log10_per_second": {"r²SCAN+rVV10": -1.2, "HSE06-D3(BJ)": -2.0, "rev-vdW-DF2": -1.6, "RPBE": -7.8, "ωB97M-V on a cluster": -2.2}, "spread_in_decades": 1.0}, {"celsius": 400, "log10_per_second": {"r²SCAN+rVV10": -0.7, "HSE06-D3(BJ)": -1.3, "rev-vdW-DF2": -1.0, "RPBE": -6.3, "ωB97M-V on a cluster": -1.5}, "spread_in_decades": 0.8}]}, {"of": "From the adsorbed complex over the saddle. The molecule can desorb instead, so this doesn't rank gases by how readily they react.", "rates": [{"celsius": 100, "log10_per_second": {"r²SCAN+rVV10": 1.7, "HSE06-D3(BJ)": 0.7, "rev-vdW-DF2": 1.5, "RPBE": null, "ωB97M-V on a cluster": 0.5}, "spread_in_decades": 1.2}, {"celsius": 200, "log10_per_second": {"r²SCAN+rVV10": 3.8, "HSE06-D3(BJ)": 2.9, "rev-vdW-DF2": 3.6, "RPBE": null, "ωB97M-V on a cluster": 2.8}, "spread_in_decades": 1.0}, {"celsius": 300, "log10_per_second": {"r²SCAN+rVV10": 5.1, "HSE06-D3(BJ)": 4.4, "rev-vdW-DF2": 5.0, "RPBE": null, "ωB97M-V on a cluster": 4.4}, "spread_in_decades": 0.7}, {"celsius": 400, "log10_per_second": {"r²SCAN+rVV10": 6.1, "HSE06-D3(BJ)": 5.5, "rev-vdW-DF2": 6.0, "RPBE": null, "ωB97M-V on a cluster": 5.4}, "spread_in_decades": 0.7}]}]}, "notes": ["A separate search over sites and conformers found no product of this equation alone that lies more than 0.05 eV below this path's.", "HSE06-D3(BJ)'s exact exchange is on VASP's coarser grid (PRECFOCK = Fast). "], "states": {"about": "All of these are r²SCAN+rVV10's, unless a key names another method. An atom's number is its place in the cell, and a bonded neighbour is any atom within about 1.3 times the sum of the covalent radii, which at a saddle can be a mere contact. Energies count from the surface before the step, with any arriving gas far away. An imaginary wavenumber is from DFT's curvature along a direction that the optimiser's model gave, so its size is roughly a lower limit. Stiff vibrations are the harmonic ones above 1300 cm⁻¹, of the atoms around the reacting bonds alone. A slab's gap and edges are those of the whole thin slab at its k-points, surface states and underside included, so they aren't the material's own. Where a molecule has no bound empty level, its LUMO is a state of its box. The dipole is the whole cell's, and is positive where its positive end is on top. Bader's charges are from VASP's smooth valence density, in basins that critic2 found, and in tests lay up to 0.23 e from those of our DFT code (about 6% of Si's, and 10% of H's). ", "in_order": [{"state": "the surface before the step", "is": "a minimum", "lengths_Å": {"Ta158–N160": 2.03}, "bonded_neighbours_Å": {"Ta158": "N133 1.97, N169 2.01, N177 2.02, N160 2.03, N180 2.05", "N160": "C161 1.45, C159 1.46, Ta158 2.03"}, "bader_charges_e": {"Ta158": 2.62, "N160": -1.27}, "gap_eV": {"r²SCAN+rVV10": 3.31, "HSE06-D3(BJ)": 4.14}, "band_edges_from_the_vacuum_eV": {"r²SCAN+rVV10": {"highest_filled": -4.37, "lowest_empty": -1.06}, "HSE06-D3(BJ)": {"highest_filled": -4.94, "lowest_empty": -0.8}}, "dipole_e_Å": 0.65}, {"state": "the arriving gas", "is": "a molecule of NH₃", "lengths_Å": {"N184–H185": 1.01}, "stiff_vibrations_per_cm": [1663, 1665, 3449, 3570, 3574], "bonded_neighbours_Å": {"N184": "H186 1.01, H185 1.01, H187 1.01", "H185": "N184 1.01"}, "bader_charges_e": {"N184": -1.23, "H185": 0.41}, "homo_lumo_gap_eV": {"r²SCAN+rVV10": 6.21, "HSE06-D3(BJ)": 6.75}}, {"state": "the adsorbed complex", "is": "a minimum off the path, the lowest that was found with the gas whole, which may lie at another site", "energy_eV": -0.45, "lengths_Å": {"N184–H185": 1.02, "N184–H179": 2.11, "H186–N150": 2.14}, "stiff_vibrations_per_cm": [1639, 1678, 3305, 3483, 3553], "bonded_neighbours_Å": {"N150": "H156 1.01, H153 1.02, Si92 1.71", "H179": "N177 1.02", "N184": "H187 1.01, H185 1.02, H186 1.03", "H185": "N184 1.02", "H186": "N184 1.03"}, "bader_charges_e": {"N150": -1.73, "H179": 0.48, "N184": -1.33, "H185": 0.45, "H186": 0.47, "sum over the atoms from the gas": 0.0}, "gap_eV": {"r²SCAN+rVV10": 3.32, "HSE06-D3(BJ)": 4.14}, "dipole_e_Å": 0.56}, {"state": "the path's start", "is": "a minimum", "energy_eV": -0.3, "lengths_Å": {"H185–N160": 2.76, "Ta158–N184": 2.45, "N184–H185": 1.02, "Ta158–N160": 2.07}}, {"state": "the saddle", "is": "a saddle", "energy_eV": 0.39, "lengths_Å": {"H185–N160": 1.3, "Ta158–N184": 2.3, "N184–H185": 1.27, "Ta158–N160": 2.29}, "angles_deg": {"N184–H185–N160": 147, "Ta158–N160–H185": 74, "H185–N184–Ta158": 74, "N160–Ta158–N184": 65}, "imaginary_wavenumber_per_cm": 1069, "stiff_vibrations_per_cm": [1487, 1663, 1686, 3480, 3573], "bonded_neighbours_Å": {"Ta158": "N133 2.01, N177 2.02, N180 2.03, N169 2.03, N160 2.29, N184 2.30", "N160": "H185 1.30, C159 1.45, C161 1.46, Ta158 2.29", "N184": "H186 1.01, H187 1.01, H185 1.27, Ta158 2.30", "H185": "N184 1.27, N160 1.30"}, "bader_charges_e": {"Ta158": 2.7, "N160": -1.27, "N184": -1.37, "H185": 0.5}, "gap_eV": {"r²SCAN+rVV10": 3.21, "HSE06-D3(BJ)": 4.13}, "dipole_e_Å": 0.71}, {"state": "the path's end", "is": "a minimum", "energy_eV": 0.11, "lengths_Å": {"H185–N160": 1.03, "Ta158–N184": 2.13, "N184–H185": 1.88, "Ta158–N160": 2.47}, "stiff_vibrations_per_cm": [1544, 1563, 3160, 3492, 3581], "bonded_neighbours_Å": {"Ta158": "N177 2.00, N180 2.03, N169 2.04, N133 2.06, N184 2.13, N160 2.47", "N160": "H185 1.03, C159 1.46, C161 1.46, Ta158 2.47", "N184": "H186 1.01, H187 1.01, Ta158 2.13", "H185": "N160 1.03"}, "bader_charges_e": {"Ta158": 2.71, "N160": -1.25, "N184": -1.4, "H185": 0.5}, "gap_eV": {"r²SCAN+rVV10": 3.15, "HSE06-D3(BJ)": 4.05}, "dipole_e_Å": 0.7}, {"state": "the surface after the step", "is": "a minimum", "lengths_Å": {"Ta158–N184": 2.01}, "stiff_vibrations_per_cm": [1537, 3500, 3598], "bonded_neighbours_Å": {"Ta158": "N133 1.97, N184 2.01, N180 2.02, N169 2.03, N177 2.03", "N184": "H186 1.01, H187 1.01, Ta158 2.01"}, "bader_charges_e": {"Ta158": 2.65, "N184": -1.39}, "gap_eV": {"r²SCAN+rVV10": 3.21, "HSE06-D3(BJ)": 4.03}, "band_edges_from_the_vacuum_eV": {"r²SCAN+rVV10": {"highest_filled": -4.3, "lowest_empty": -1.08}, "HSE06-D3(BJ)": {"highest_filled": -4.89, "lowest_empty": -0.86}}, "dipole_e_Å": 0.71}, {"state": "the leaving gas", "is": "a molecule of C₂H₇N", "lengths_Å": {"H185–N160": 1.01}, "stiff_vibrations_per_cm": [1473, 3490], "bonded_neighbours_Å": {"N160": "H185 1.01, C159 1.45, C161 1.45", "H185": "N160 1.01"}, "bader_charges_e": {"N160": -1.14, "H185": 0.39}, "homo_lumo_gap_eV": {"r²SCAN+rVV10": 5.13, "HSE06-D3(BJ)": 5.61}}]}, "structures": {"about": "Positions in Å of the reacting groups and the atoms that hold them, with the vacuum along +z. The slab is periodic in its plane, so two bonded atoms may be printed a cell apart. The minima and saddles are r²SCAN+rVV10's.", "the path's start": "N133 1.88 8.96 14.53; Ta158 1.96 9.28 16.49; C159 1.70 6.66 18.22; N160 1.20 7.45 17.12; C161 -0.21 7.17 16.94; H162 1.12 6.81 19.15; H163 2.74 6.89 18.43; H164 1.63 5.58 18.00; H165 -0.83 7.61 17.76; H166 -0.41 6.09 16.94; H167 -0.58 7.59 16.01; N169 3.81 8.63 17.05; N177 2.84 11.13 16.75; N180 0.18 10.28 16.62; N184 1.62 9.60 18.90; H185 0.73 9.21 19.19; H186 2.35 9.13 19.42; H187 1.66 10.59 19.14", "the saddle": "N133 1.87 8.98 14.56; Ta158 2.00 9.41 16.52; C159 1.69 6.20 17.31; N160 0.98 7.45 17.14; C161 -0.42 7.27 16.77; H162 1.06 5.45 17.81; H163 2.57 6.37 17.95; H164 2.05 5.76 16.37; H165 -0.99 8.14 17.11; H166 -0.83 6.37 17.25; H167 -0.57 7.18 15.69; N169 3.80 8.64 17.07; N177 2.90 11.20 16.77; N180 0.23 10.39 16.65; N184 1.54 9.22 18.77; H185 1.09 8.16 18.23; H186 2.31 9.09 19.41; H187 0.87 9.85 19.20", "the path's end": "N133 1.87 9.01 14.61; Ta158 2.01 9.52 16.60; C159 1.68 6.08 17.05; N160 0.94 7.34 17.03; C161 -0.43 7.22 16.54; H162 1.05 5.25 17.40; H163 2.53 6.18 17.72; H164 2.06 5.83 16.05; H165 -1.00 8.08 16.91; H166 -0.91 6.29 16.88; H167 -0.46 7.25 15.46; N169 3.81 8.69 17.09; N177 2.92 11.30 16.70; N180 0.19 10.42 16.66; N184 1.58 9.33 18.68; H185 0.91 7.71 17.99; H186 2.32 9.13 19.34; H187 0.92 9.96 19.13"}, "notes_on_the_results": {"doubts": ["The products apart lie below the path's end, so the surface or the molecule has rearranged, and the desorption energy is no plain binding energy."]}, "run_times": ["search for the lowest product with the learned potential PET-MAD and D3(BJ), 4 runs (187 to 205 atoms): 782 to 1,076 s each on 16 vCPUs (AMD EPYC, Intel Xeon).", "first guesses at the step's saddles with the learned potential PET-MAD and D3(BJ), 4 runs (187 to 205 atoms): 897 to 1,735 s each on 16 vCPUs (AMD EPYC, Intel Xeon).", "relaxations with a learned potential, and not DFT, 5 runs (177 to 195 atoms): 41 to 82 s each on one shared H100.", "checks of the proposed structures with the learned potential PET-MAD and D3(BJ), 5 runs (187 to 205 atoms): 89 to 620 s each on 8 vCPUs (AMD EPYC, Intel Xeon).", "search for the step's paths with the learned potential PET-MAD and D3(BJ) (187 atoms): 13,255 s on 16 vCPUs (AMD EPYC).", "searches for saddles and their ends with a learned potential, and not DFT, 3 runs (187 atoms): 40 to 688 s each on one shared H100.", "single points of a molecule or a capped cluster in HSE06-D3(BJ), ωB97M-V, r²SCAN+rVV10, in a triple-zeta basis, in PySCF, 7 runs (4 to 26 atoms): 7 to 305 s each on 8 vCPUs (AMD EPYC, Intel Xeon)."]}